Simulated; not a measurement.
{"formula": "Y2TiVO6", "space_group": "P2_1/c", "property": "relaxed structure and formation energy", "method": {"name": "r²SCAN+U (U = 1.4 eV on Ti and 1 eV on V)", "program": "dft", "known_error": "On oxides and halides with a U in our tests, it missed measured formation enthalpies by 0.03 eV per atom and volumes by 1% on average. Its competing phases and elements may have used one too. Put on one zero, their energies agreed within 0.13 meV per atom in nine of ten, but about one magnetic run in fifty ended in another state."}, "notes": ["A learned potential took the relaxation's first steps, and DFT finished it. No distortion of lower symmetry was looked for, except any that an order of spins or orbitals brings, so the crystal may be unstable against one.", "The hull is built from a list of measured and predicted phases of these elements, in the same method. Most of those were relaxed by a learned potential and then loosely by DFT, which in a few left the potential's cell as it was.", "The energies of the metals with a U, and of O₂, F₂ and Cl₂, each have a shift that is fitted to measured formation enthalpies.", "A label such as O1 counts that element's sites, in the structure's order.", "The formation energy is relative to hcp Y (ferromagnetic in r²SCAN, unlike the real metal; the moments lower that metal by about 40 meV per Y atom), Ti's fitted energy, V's fitted energy and O₂'s fitted energy.", "Our list of phases has no other structure of this formula, so none was compared.", "In our tests on oxides, the gap in r²SCAN with a U missed measured ones by 0.5 eV on average, and was about as often too wide as too narrow.", "r²SCAN+U can choose the wrong magnetic order, or give one to a crystal that really has none."], "caution": "Some of these results are doubtful; see the notes after them.", "structure": {"cell": {"a": 5.305, "b": 5.648, "c": 9.263, "beta": 124.21}, "sites": [["Y", "4e", 0.2714, 0.0692, 0.7518], ["Ti", "2a", 0, 0, 0], ["V", "2d", 0.5, 0, 0.5], ["O", "4e", 0.1234, 0.0469, 0.242], ["O", "4e", 0.2444, 0.7062, 0.0635], ["O", "4e", 0.3565, 0.1858, 0.0556]], "relaxed_in": "r²SCAN+U (U = 1.4 eV on Ti and 1 eV on V)", "before_relaxation": {"source": "a calculated one from the Alexandria database", "space_group": "P2_1/c", "cell": {"a": 5.356, "b": 5.708, "c": 9.372, "beta": 124.16}, "sites": [["Y", "4e", 0.2725, 0.069, 0.7525], ["Ti", "2a", 0, 0, 0], ["V", "2d", 0.5, 0, 0.5], ["O", "4e", 0.1199, 0.0488, 0.2407], ["O", "4e", 0.2453, 0.7073, 0.0657], ["O", "4e", 0.3558, 0.1845, 0.0559]]}}, "values": {"formation_energy_eV_per_atom": -3.468, "energy_above_hull_meV_per_atom": 0, "band_gap_eV": 0.94, "gap_is_direct": true, "least_direct_gap_eV": 0.94, "density_g_per_cm3": 5.39, "volume_Å3_per_atom": 11.48, "magnetic_order": "antiferromagnetic", "kind_of_order_is_decided_in_this_method": true, "net_moment_μB_per_formula_unit": 0.0, "dimensions_of_bonding": 3, "is_polar": false, "nearest_neighbours_Å": {"Ti–O": 1.96, "V–O": 2.1, "Y–O": 2.23}, "neighbours": {"Y": "8 O at 2.23 to 2.76 Å [1 more O at 3.25 Å]", "Ti": "6 O (2 at 1.96, 2 at 1.97 and 2 at 1.98 Å) [TiO₆ octahedron]", "V": "6 O (2 at 2.10 and 4 at 2.11 Å) [VO₆ octahedron, angles 86 to 94°]", "O1": "1 Ti at 1.97 Å, 1 V at 2.10 Å and 2 Y at 2.23 and 2.29 Å", "O2": "1 Ti at 1.98 Å, 1 V at 2.11 Å and 3 Y (1 at 2.28, 1 at 2.49 and 1 at 2.76 Å)", "O3": "1 Ti at 1.96 Å, 1 V at 2.11 Å and 3 Y (1 at 2.28, 1 at 2.52 and 1 at 2.67 Å)"}, "shortest_distances_of_other_pairs_Å": {"Y–V": 3.09, "Y–Ti": 3.11, "Y–Y": 3.74, "Ti–V": 3.83}, "lowest_mixture_of_other_formulas": [{"formula": "Y2TiO5", "space_group": "Pnma", "share_of_atoms": 0.6, "formation_energy_eV_per_atom": -3.783, "structure_is_from": "the Materials Project"}, {"formula": "YVO3", "space_group": "Pnma", "share_of_atoms": 0.25, "formation_energy_eV_per_atom": -3.285}, {"formula": "TiVO3", "space_group": "R-3", "share_of_atoms": 0.125, "formation_energy_eV_per_atom": -2.905, "structure_is_from": "the Materials Project"}, {"formula": "V", "share_of_atoms": 0.025}], "energy_above_that_mixture_meV_per_atom": -13}, "notes_on_the_results": {"notes": ["Through its 8 O, Y shares faces with 1 Ti and 1 V, edges with 4 Y, 2 Ti and 2 V, and corners with 6 Y, 1 Ti and 1 V. Through its 6 O, Ti shares faces with 2 Y, edges with 4 Y, and corners with 2 Y and 6 V. Through its 6 O, V shares faces with 2 Y, edges with 4 Y, and corners with 2 Y and 6 Ti.", "The relaxed crystal is itself among the listed phases, one from our own calculations.", "The lowest calculated mixture of competing phases rests on the fitted energy of V, with which that metal's compounds are usually off by 0.1 eV for each of its atoms, and seldom by over 0.3. Alloys and other metal-rich compounds of V are left out in r²SCAN+U, and one of them might lower the mixture.", "Occupations of the d shells' natural orbitals, out of 1 for each spin, with U = 1.4 eV on Ti and 1 eV on V: Ti, majority 0.30, 0.29, 0.22, 0.19, 0.16 and minority 0.29, 0.28, 0.18, 0.16, 0.15; V, majority 0.95, 0.93, 0.91, 0.17 × 2 and minority 0.15, 0.14, 0.06, 0.05, 0.04.", "The band gap is direct, at the zone-boundary point k = (0.5, 0, 0). Here k is in the reciprocal axes of the conventional cell."]}, "run_times": {"relaxation_and_ground_state": ["The learned potential PET-OMat, first guess at the structure, which DFT may not use (20 atoms): 9 s on 4 vCPUs (Intel Xeon).", "r²SCAN+U single point, 2 runs (20 atoms): 20 s (90 k-points, light settings) and 27 s (48 k-points, spin-polarised) on 4 vCPUs (AMD EPYC).", "r²SCAN+U single point, 14 runs (spin-polarised): from 10 s (20 atoms, 96 k-points, light settings) to 37 s (40 atoms, 50 k-points, light settings) on 16 vCPUs (AMD EPYC), summing to 4.9 min.", "r²SCAN+U relaxation, 2 runs (20 atoms, spin-polarised): 16 s (90 k-points, 2 steps) and 18 s (48 k-points, 5 steps) on 16 vCPUs (AMD EPYC).", "r²SCAN+U single point with band energies, 2 runs (20 atoms, 168 k-points, spin-polarised): 27 s (bands at 61 k-points) and 53 s (bands at 280 k-points) on 16 vCPUs (AMD EPYC).", "Together these used 1.9 vCPU-hours."]}}